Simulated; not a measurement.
{"formula": "W3GaAl3Ge2", "space_group": "C2", "property": "orbital make-up of the electronic states", "method": {"name": "r²SCAN, with Löwdin's projections of the states", "program": "our DFT code", "known_error": "In our tests on 61 crystals, our DFT code and VASP agreed within 0.05 eV on a centre and 1 point on a share nine times in ten, but another choice of orbitals often changes a share by 10 to 60% of itself, and typically moves a centre by 0.1 eV, or by 0.3 for an early metal's d and 0.7 for a metal's p."}, "notes": ["Our DFT code projects the states on free atoms' orbitals, made orthogonal by Löwdin's method, and our own script averages over energy, so counts and shares are approximate.", "A shell's centre is the mean energy of the middle 80% of its filled states, over all its element's atoms, and its marks are the means around their 10% and 90% points. Its count includes its share of the bonds, so a formally empty shell has one too.", "Energies are from the Fermi level, and states are counted down to −17 eV. A shell may have gaps between its marks, so its centre is a mean and needn't be a level. Weight in a distant band can pull a mark far out, and the centre too.", "Densities of states are of both spins, and are converged to about 5%, except beside narrow peaks and in dips. Those at the Fermi level are averaged over about 0.1 eV, so beside a steep edge they take in its tail.", "The rest of the states lies in shells that aren't named, such as most elements' outer s, or in no orbital, as between the atoms. Most metals' empty p shells aren't projected on, so their neighbours' counts and shares take in part of that weight.", "These states are calculated without spin–orbit coupling, which would split W 5d."], "structure": {"cell": {"a": 4.83, "b": 8.357, "c": 6.672, "beta": 90.31}, "sites": [["W", "2a", 0, 0, 0], ["W", "4c", 0.2333, 0.7679, 0.6611], ["Ga", "2a", 0, 0.6697, 0], ["Al", "2a", 0, 0.3376, 0], ["Al", "4c", 0.2434, 0.098, 0.6704], ["Ge", "4c", 0.2345, 0.4353, 0.6688]], "relaxed_in": "r²SCAN", "starting_structure": "a calculated one, made by putting other elements into a structure from the Materials Project or the Crystallography Open Database and relaxing it with the learned potential PET-OMat"}, "values": {"filled_shells": {"W 5d": {"electrons_per_atom": 5.3, "centre_eV": -2.49, "lower_mark_eV": -5.9, "upper_mark_eV": -0.8}, "Ga 4s": {"electrons_per_atom": 1.0, "centre_eV": -6.95, "lower_mark_eV": -10.0, "upper_mark_eV": -2.5}, "Ga 4p": {"electrons_per_atom": 2.3, "centre_eV": -3.76, "lower_mark_eV": -8.6, "upper_mark_eV": -1.1}, "Al 3p": {"electrons_per_atom": 2.1, "centre_eV": -4.34, "lower_mark_eV": -10.2, "upper_mark_eV": -1.3}, "Ge 4s": {"electrons_per_atom": 1.2, "centre_eV": -9.12, "lower_mark_eV": -11.7, "upper_mark_eV": -3.3}, "Ge 4p": {"electrons_per_atom": 2.8, "centre_eV": -4.17, "lower_mark_eV": -7.9, "upper_mark_eV": -1.4}}, "states_at_the_fermi_level_per_eV_per_atom": 0.26, "mean_states_per_eV_per_atom_in_ranges_from_the_fermi_level": {"−1.5 to 0 eV": 0.47, "−0.3 to 0 eV": 0.27, "0 to 0.3 eV": 0.37, "0 to 1.5 eV": 0.3}, "shares_at_the_fermi_level_percent": {"W 5d": 79, "Al 3p": 10, "Ge 4p": 4, "Ga 4p": 2, "Ge 4s": 1, "the rest": 5}, "states_at_the_fermi_level_per_eV_per_atom_of_its_element": {"W 5d": 0.62, "Ga 4s": 0.011, "Ga 4p": 0.041, "Al 3p": 0.076, "Ge 4s": 0.014, "Ge 4p": 0.041}}, "ground_state": {"method": "r²SCAN", "program": "our DFT code", "energy_above_hull_meV_per_atom": 42, "magnetic_order": "none"}, "notes_on_the_results": {"notes": ["Within 1.5 eV of the Fermi level the density of states, per eV and atom and averaged over about 0.1 eV, is highest (0.89) at the lower end of that range. Within 1.5 eV of the Fermi level it is lowest (0.001) at the upper end of that range."]}, "run_times": {"this_property": ["Our DFT code, r²SCAN single point with density of states (9 atoms, 486 k-points, 2,560-point k-mesh for the density of states): 59 s on 16 vCPUs (AMD EPYC)."]}}